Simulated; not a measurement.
{"formula": "SiP2", "space_group": "Pnma", "property": "Bader charges", "method": {"name": "r²SCAN+rVV10, with Bader's analysis of the density", "program": "our DFT code", "known_error": "In our tests on over 100 crystals, our DFT code's and VASP's mean charges of an element differed by 0.01 e in the median, and by about 0.3 e at most, in perchlorates, where our DFT code's match a calculation with all the electrons."}, "notes": ["Sites are numbered by element in the order of the structure's list, and are given only where an element's atoms differ by 0.05 e or more.", "A Bader charge is not an oxidation state: in a salt it's usually smaller, and in an alloy it also counts how the atoms share the space.", "Our own script averages the atoms' charges, and gives any maximum of the density on a bond between two like atoms of a non-metal or metalloid to those atoms.", "The remaining notes are on the crystal's structure and ground state.", "The gap in r²SCAN+rVV10 is typically 20 to 30% too narrow, by our tests."], "values": {"mean_charges_e": {"Si": 2.0, "P": -1.0}, "charges_of_unlike_sites_e": {"Si1": 2.06, "Si2": 1.93, "P1": -1.59, "P2": -0.42, "P3": -1.52, "P4": -0.46}, "mean_basin_volumes_Å3": {"Si": 8.8, "P": 26.4}}, "structure": {"cell": {"a": 10.166, "b": 3.435, "c": 14.132}, "sites": [["Si", "4c", 0.1234, 0.25, 0.1557], ["Si", "4c", 0.1603, 0.25, 0.7692], ["P", "4c", 0.0062, 0.25, 0.884], ["P", "4c", 0.0903, 0.25, 0.6125], ["P", "4c", 0.2051, 0.25, 0.3041], ["P", "4c", 0.2935, 0.25, 0.0514]], "relaxed_in": "r²SCAN+rVV10", "starting_structure": "a calculated one from the Materials Cloud three-dimensional crystals database, as copied in the data set Massive Atomic Diversity"}, "ground_state": {"method": "r²SCAN+rVV10", "program": "our DFT code", "energy_above_hull_meV_per_atom": 18, "magnetic_order": "none"}, "notes_on_the_results": {"notes": ["The remaining notes are on the crystal's structure and ground state.", "The crystal lies 18 meV per atom above another structure of this formula, a measured one (COD 8104412) in space group Pa-3, whose strongest bonds, judged by their lengths, form a three-dimensional network."]}, "run_times": {"this_property": ["Our DFT code, r²SCAN+rVV10 single point with Bader charges (24 atoms, 84 k-points): 14 s on 16 vCPUs (AMD EPYC)."]}}